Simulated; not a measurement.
{"formula": "Sr4SeS3", "space_group": "C2/m", "property": "dielectric response", "method": {"name": "r²SCAN perturbation theory for the field, and r²SCAN+rVV10 finite displacements for the vibrations, at 0 K", "program": "dft", "known_error": "In our tests against measurements, in r²SCAN, electronic permittivities of main-group and closed-shell compounds were typically 4% too high (65 crystals), and static ones under 20 were 4% off (85, mostly measured at room temperature)."}, "notes": ["The indices and the reflectance, at normal incidence, hold well below the gap and above the vibrations, and the polarisability is by Clausius and Mossotti's relation. A single permittivity is a mean over directions, and the single index and the reflectance follow from the mean electronic permittivity. The principal indices are listed lowest first, and the birefringence is their spread.", "Tensors have x along a and y in the plane of a and b, and a Born tensor is that of the atom at its site's listed position, with a row for each direction of the field. An element's sites are numbered in the structure's order.", "The listed frequencies are harmonic, at Γ and transverse, with each degenerate set given once. Stability away from Γ wasn't calculated.", "The remaining notes are on the crystal's structure and ground state.", "The gap in r²SCAN+rVV10 is typically 20 to 30% too narrow, by our tests."], "structure": {"cell": {"a": 14.241, "b": 4.293, "c": 7.44, "beta": 100.04}, "sites": [["Sr", "4i", 0.1255, 0, 0.3804], ["Sr", "4i", 0.3714, 0, 0.129], ["Se", "2a", 0, 0, 0], ["S", "2d", 0, 0.5, 0.5], ["S", "4i", 0.2514, 0, 0.7491]], "relaxed_in": "r²SCAN+rVV10", "starting_structure": "a calculated one from the Materials Project"}, "values": {"static_permittivity": 10.2, "electronic_permittivity": 4.41, "ionic_permittivity": 5.84, "refractive_index": 2.1, "principal_refractive_indices": [2.099, 2.099, 2.1], "birefringence": 0.001, "reflectance_below_the_gap": 0.126, "electronic_polarisability_Å3_per_formula_unit": 28.4, "static_permittivity_tensor": [[10.2, 0, 0], [0, 10.2, 0], [0, 0, 10.3]], "electronic_permittivity_tensor": [[4.41, 0, 0], [0, 4.41, 0], [0, 0, 4.41]], "born_charges_e": [{"site": "Sr1", "mean": 2.36, "tensor": [[2.34, 0, 0.01], [0, 2.35, 0], [0.02, 0, 2.39]]}, {"site": "Sr2", "mean": 2.35, "tensor": [[2.36, 0, -0.02], [0, 2.36, 0], [-0.02, 0, 2.32]]}, {"site": "Se", "mean": -2.25, "tensor": [[-2.26, 0, 0.01], [0, -2.26, 0], [0.02, 0, -2.24]]}, {"site": "S1", "mean": -2.38, "tensor": [[-2.36, 0, 0], [0, -2.39, 0], [-0.01, 0, -2.41]]}, {"site": "S2", "mean": -2.39, "tensor": [[-2.4, 0, 0], [0, -2.38, 0], [0, 0, -2.38]]}], "infrared_active_frequencies_cm-1": [89, 105, 128, 142, 149, 163, 187, 188, 189, 190, 209, 237], "permittivity_that_each_adds": [0.06, 0.09, 0.28, 0.29, 0.41, 0.35, 1.54, 1.28, 1.25, 0.05, 0.19, 0.04], "other_optical_frequencies_cm-1": [97, 105, 108, 115, 145, 179, 194, 202, 234], "highest_polar_longitudinal_frequency_cm-1": 279}, "ground_state": {"method": "r²SCAN+rVV10", "program": "dft", "energy_above_hull_meV_per_atom": 5, "magnetic_order": "none"}, "notes_on_the_results": {"notes": ["Of the 5.84 that the ions add to the mean permittivity, 1.54 comes from the vibration at 187 cm⁻¹ (kinetic energy 78% S and 22% Sr), 1.28 from that at 188 cm⁻¹ (82% S and 18% Sr) and 1.25 from that at 189 cm⁻¹ (82% S and 17% Sr). The lowest vibration that adds 0.1 or more is at 128 cm⁻¹ (49% Se and 48% Sr), and adds 0.28. The polar vibrations' mean frequency, weighted by what each adds and taken over inverse squares, is 173 cm⁻¹.", "The lowest optical vibration's kinetic energy is 73% Sr and 22% Se, and the highest one's 96% S.", "The structure's symmetry forbids piezoelectricity."]}, "run_times": {"this_property": ["r²SCAN+rVV10 finite-difference Γ-point phonons with their ground state (8 atoms, 48 k-points): 5 s on one H100 GPU.", "r²SCAN DFPT permittivity and Born charges with their ground state (8 atoms, 48 k-points, further k-points of its own for the field's response): 79 s on 4 vCPUs (Intel Xeon Platinum 8488C).", "Together these used 5.3 vCPU-minutes and 5 s of an H100."]}}